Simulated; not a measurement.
{"formula": "Ca2Pt2In3", "space_group": "C2/m", "property": "optical response and colour of a metal", "method": {"name": "r²SCAN", "program": "dft", "known_error": "In our tests on 21 metals, its reflectance near 633 nm missed the measured one by 4 percentage points in the median, but by 19 to 28 in copper, TiN and AuAl₂, and in an earlier test by 38 in VN."}, "notes": ["The spectrum is that of independent particles, without local fields or spin–orbit coupling. The free electrons' damping isn't calculated, but taken as 0.1 eV. The transitions between bands are smeared by 0.1 eV, and their lifetimes, which would smooth peaks and dips, are left out.", "A reflectance is a flat surface's at normal incidence, and the colour is that of its mirror reflection in daylight. They and ε are means over polarisations. The film is free-standing and has that mean ε, and the sunlight is AM1.5G. The sphere is far smaller than the wavelength, and a value for a range is a mean over photon energy.", "The lowest plasmon is taken as the first energy at which ε₁ rises through zero with an ε₂ under 2, or under 5 if that zero is sharp. The strongest peak of energy loss can lie far higher. Over 8 eV ε₁ often grazes zero, so the plasmon can be many eV wide, and another zero could have counted. Its energy hasn't been tested against measurement."], "values": {"unscreened_plasma_energy_of_free_electrons_eV": 4.38, "least_unscreened_plasma_energy_over_polarisations_eV": 3.61, "polarisation_of_plasmon_and_onset": "in the direction in which the crystal conducts best", "lowest_plasmon_eV": 11.53, "interband_onset_eV": null, "reflectance_percent": {"450 nm": 50, "550 nm": 55, "633 nm": 59, "650 nm": 60}, "permittivity_at_633_nm": {"ε1": -6.4, "ε2": 16}, "interband_ε2": {"0.5 eV": 45, "0.75 eV": 35, "1 eV": 36, "1.25 eV": 32, "1.5 eV": 21, "2 eV": 16, "3 eV": 8.3, "5 eV": 5.8}, "plasmonic_quality_−ε1/ε2_at_633_nm": 0.39, "colour_CIELAB": {"L*": 79, "a*": 0, "b*": 5, "C*": 5}, "sunlight_absorbed_by_an_opaque_piece_percent": 39, "daylight_through_a_10_nm_film_percent": 30, "width_of_hyperbolic_range_eV": 0.0, "absorption_of_a_small_sphere_in_water_um2_per_um3": {"400 to 700 nm": 23, "700 to 1350 nm": 5.3}, "mean_interband_ε2_from_800_to_2500_nm": 33}, "structure": {"cell": {"a": 10.508, "b": 4.419, "c": 7.499, "beta": 113.97}, "sites": [["Ca", "4i", 0.3519, 0, 0.2128], ["Pt", "4i", 0.3639, 0, 0.7956], ["In", "2a", 0, 0, 0], ["In", "4i", 0.1318, 0, 0.4487]], "relaxed_in": "r²SCAN", "starting_structure": "a calculated one from the Open Quantum Materials Database"}, "ground_state": {"method": "r²SCAN", "program": "dft", "energy_above_hull_meV_per_atom": 53, "magnetic_order": "none"}, "notes_on_the_results": {"notes": ["The free electrons' plasma energy is 4.38 eV (5.0 along b, 4.5 nearly perpendicular to the ab plane and 3.6 at 5° from a). The plasmon is given for light polarised in the direction in which the crystal conducts best. With the transitions between bands, the lowest plasmon lies at 11.53 eV, where that polarisation's ε₁ rises through zero and ε₂, with the free electrons' part, is 0.90.", "For light polarised in the direction in which the crystal conducts best, the ε₂ of the transitions between bands is already over 1 at 0.3 eV, the lowest energy that is looked at, so no onset is given. A clear window, in which it stays under 1 just above the plasmon, is looked for only where the plasmon lies under 5 eV.", "At 633 nm, by axis, ε is −8.9 + 14i along b, −7.3 + 23i perpendicular to the ab plane and −3.1 + 12i along a. Depending on the polarisation, the reflectance runs from 52 to 64%, a contrast of 12 points.", "The absorption of a small sphere of it in water has no strong, clear peak between 0.5 and 5 eV, but rises to 80 μm² per μm³ by 5 eV. The sphere's plasmon needs ε₁ near −3.5 and a small ε₂.", "From 2.78 eV to 4.37 eV, ε₁ is negative for one polarisation and positive for another, and that is the widest of several such stretches. But to count as hyperbolic it has to be larger in size than ε₂ in both, and no such range is 0.05 eV wide. Within that stretch it comes nearest at 4.08 eV, where ε is −4.2 + 5.5i at 52° from c and 1.5 + 7.0i at 28° from a."]}, "run_times": {"this_property": ["r²SCAN single point with independent-particle optics (7 atoms, 400 k-points, 200-point k-mesh for the optics, 115 bands, k·p interpolation between the k-points): 87 s on 4 vCPUs (AMD EPYC)."]}}